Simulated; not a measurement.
{"formula": "Cu2HgSnTe4", "space_group": "I-42m", "property": "shifts of the vibrations at Γ with pressure", "method": {"name": "harmonic modes at Γ, from force constants by displacements in r²SCAN+rVV10, in cells with 2% less and more volume, with the shape and atoms relaxed", "program": "The DFT code, with our own scripts for the modes and their slopes", "known_error": "In our only test on a metal, Sb, the slope was nearly twice the measured one, while in 14 insulators without moments, half of 62 measured slopes, all under 10 cm⁻¹ per GPa, were met within 0.4."}, "notes": ["A Grüneisen parameter is −d ln ν/d ln V, and a slope is that times the frequency over the bulk modulus, both at zero pressure and 0 K.", "Under 50 cm⁻¹ neither a Grüneisen parameter nor a slope counts as a value, since a small error in the forces can change them much.", "In our tests, two codes' Grüneisen parameters differed by up to 0.15 for lines above 170 cm⁻¹, and mostly by up to 0.4 for those from 90 to 150, and none under 90 was compared. For a line near 90 cm⁻¹ that pressure softens fast, they were −5.9 and −4.4.", "The k-points can move a metal's low modes far: in our tests a denser mesh raised one by half in one metal, and made a large imaginary one real in another.", "The values leave out spin–orbit coupling.", "The remaining notes are on the crystal's structure and ground state.", "r²SCAN+rVV10 puts Cu's and Ag's filled d levels too high, so such a compound's gap is typically 0.6 to 1.1 eV too narrow, and can close."], "caution": "Some of these results are doubtful; see the notes after them.", "structure": {"cell": {"a": 6.22, "c": 12.295}, "sites": [["Cu", "4d", 0, 0.5, 0.25], ["Hg", "2a", 0, 0, 0], ["Sn", "2b", 0, 0, 0.5], ["Te", "8i", 0.2476, 0.2476, 0.3574]], "relaxed_in": "r²SCAN+rVV10", "starting_structure": "a calculated one from the Materials Project"}, "values": {"highest_mode_slope_cm-1_per_GPa": 5.4, "highest_mode_gruneisen_parameter": 1.46, "least_gruneisen_parameter_of_modes_from_50_cm-1": -0.7, "modes": [{"frequency_cm-1": 34, "symmetry": "E", "allowed_in": "Raman and infrared", "gruneisen_parameter": null, "slope_cm-1_per_GPa": null, "kinetic_energy_and_motion": "Hg 43%, Te 37%, Cu 19%"}, {"frequency_cm-1": 48, "symmetry": "B2", "allowed_in": "Raman and infrared", "gruneisen_parameter": null, "slope_cm-1_per_GPa": null, "kinetic_energy_and_motion": "Hg 51%, Te 27%, Sn 21%"}, {"frequency_cm-1": 61, "symmetry": "E", "allowed_in": "Raman and infrared", "gruneisen_parameter": -0.7, "slope_cm-1_per_GPa": -0.8, "kinetic_energy_and_motion": "Te 47%, Sn 30%"}, {"frequency_cm-1": 61, "symmetry": "B1", "allowed_in": "Raman", "gruneisen_parameter": -0.5, "slope_cm-1_per_GPa": -0.6, "kinetic_energy_and_motion": "Cu 60%, Te 40%"}, {"frequency_cm-1": 113, "symmetry": "E", "allowed_in": "Raman and infrared", "gruneisen_parameter": 1.8, "slope_cm-1_per_GPa": 3.9, "kinetic_energy_and_motion": "Te 49%, Hg 25%, Cu 25%"}, {"frequency_cm-1": 126, "symmetry": "A1", "allowed_in": "Raman", "gruneisen_parameter": 1.5, "slope_cm-1_per_GPa": 3.7, "kinetic_energy_and_motion": "Te 100%"}, {"frequency_cm-1": 130, "symmetry": "B2", "allowed_in": "Raman and infrared", "gruneisen_parameter": 1.6, "slope_cm-1_per_GPa": 4.1, "kinetic_energy_and_motion": "Cu 47%, Te 25%, Hg 18%"}, {"frequency_cm-1": 133, "symmetry": "A2", "allowed_in": "neither Raman nor infrared", "gruneisen_parameter": 1.9, "slope_cm-1_per_GPa": 4.7, "kinetic_energy_and_motion": "Te 100%"}, {"frequency_cm-1": 139, "symmetry": "A1", "allowed_in": "Raman", "gruneisen_parameter": 1.6, "slope_cm-1_per_GPa": 4.3, "kinetic_energy_and_motion": "Te 100%"}, {"frequency_cm-1": 146, "symmetry": "B2", "allowed_in": "Raman and infrared", "gruneisen_parameter": 2.1, "slope_cm-1_per_GPa": 5.8, "kinetic_energy_and_motion": "Te 51%, Cu 39%; stretches Cu–Te"}, {"frequency_cm-1": 154, "symmetry": "E", "allowed_in": "Raman and infrared", "gruneisen_parameter": 2.4, "slope_cm-1_per_GPa": 7.0, "kinetic_energy_and_motion": "Cu 66%, Te 25%; stretches Cu–Te"}, {"frequency_cm-1": 163, "symmetry": "B1", "allowed_in": "Raman", "gruneisen_parameter": 2.5, "slope_cm-1_per_GPa": 7.9, "kinetic_energy_and_motion": "Te 60%, Cu 40%; stretches Cu–Te"}, {"frequency_cm-1": 171, "symmetry": "E", "allowed_in": "Raman and infrared", "gruneisen_parameter": 2.7, "slope_cm-1_per_GPa": 8.9, "kinetic_energy_and_motion": "Cu 61%, Te 39%; stretches Cu–Te"}, {"frequency_cm-1": 175, "symmetry": "E", "allowed_in": "Raman and infrared", "gruneisen_parameter": 1.59, "slope_cm-1_per_GPa": 5.3, "kinetic_energy_and_motion": "Te 49%, Sn 48%"}, {"frequency_cm-1": 191, "symmetry": "B2", "allowed_in": "Raman and infrared", "gruneisen_parameter": 1.46, "slope_cm-1_per_GPa": 5.4, "kinetic_energy_and_motion": "Sn 56%, Te 44%"}], "bulk_modulus_GPa": 52, "percent_change_of_axes_for_1_percent_of_volume": {"a": 0.34, "c": 0.31}}, "ground_state": {"method": "r²SCAN+rVV10", "program": "dft", "energy_above_hull_meV_per_atom": 2, "magnetic_order": "none"}, "notes_on_the_results": {"notes": ["If it's really a metal, free electrons largely hide the infrared lines.", "A separate calculation of its harmonic spectrum, by frozen waves, found no imaginary mode at its own wavevectors."]}, "run_times": {"this_property": ["r²SCAN+rVV10 relaxation in a fixed cell, 5 runs (8 atoms, 392 k-points): from 13 s (1 step) to 22 s (3 steps) on 16 vCPUs (AMD EPYC), summing to 84 s.", "r²SCAN+rVV10 finite-difference Γ-point phonons with their ground state, 3 runs (8 atoms, 392 k-points): 5.9 to 6.6 min each on 16 vCPUs (AMD EPYC), summing to 18 min.", "Together these used 5.3 vCPU-hours."]}}